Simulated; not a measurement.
{"formula": "Ag6PdF8", "space_group": "P-31m", "property": "magnetic ordering temperature, exchange couplings and magnons", "method": {"name": "r²SCAN fit to collinear orders' energies, with a classical Monte Carlo", "program": "The DFT code and UppASD 6.0.2", "known_error": "On insulators in our tests, it came within a quarter of the measured ordering temperature for 8 of 17, and was mostly too high."}, "notes": ["The couplings are from the energies of collinear orders, with the relaxed crystal held. 6 runs were made, in cells of up to 30 atoms. The k-meshes have 40 to 48 points.", "They are fitted to E = −Σ J e·e over pairs of unit vectors, so a positive J favours parallel spins. There are 3 couplings, out to 8.7 Å, which take in those of longer bonds. The fit has no separate term for one bond within that reach, at 8.68 Å, so its coupling is either missing or taken in by others. They have as many terms as there are energies, so nothing tests the fit.", "The Curie–Weiss temperature is much rougher than an ordering temperature, and can have the wrong sign where couplings compete.", "A coupling's neighbours are the number of such pairs that an atom of its first site has, on average.", "With the same couplings, quantum spins S would have mean-field and Curie–Weiss temperatures (S + 1)/S times as large as these classical ones.", "The remaining notes are on the crystal's structure and ground state.", "r²SCAN can choose the wrong magnetic order, or give one to a crystal that really has none."], "caution": "Some of these results are doubtful; see the notes after them.", "values": {"neel_temperature_K": 8.6, "mean_field_temperature_K": 11, "curie_weiss_temperature_K": -6.5, "model_keeps_the_order": true, "magnon_bandwidth_meV": 3.0, "mean_spins_with_what_they_induce_μB": {"Pd": 2.0}, "chief_couplings": [{"pair": "Pd–Pd", "distance_Å": 4.92, "neighbours": 2, "spins": "opposed", "J_meV": -0.46}, {"pair": "Pd–Pd", "distance_Å": 7.15, "neighbours": 6, "spins": "parallel", "J_meV": 0.09}, {"pair": "Pd–Pd", "distance_Å": 8.68, "neighbours": 6, "spins": "opposed", "J_meV": -0.22}]}, "structure": {"cell": {"a": 7.155, "c": 4.918}, "sites": [["Ag", "6k", 0.3949, 0, 0.2622], ["Pd", "1a", 0, 0, 0], ["F", "2d", "1/3", "2/3", 0.5], ["F", "6k", 0.2629, 0, 0.7752]], "relaxed_in": "r²SCAN", "starting_structure": "a calculated one from the Alexandria database"}, "ground_state": {"method": "r²SCAN", "program": "dft", "energy_above_hull_meV_per_atom": 52, "magnetic_order": "antiferromagnetic"}, "notes_on_the_results": {"notes": ["All of one atom's couplings add up to: Pd +2.76 meV. In such a sum each counts as positive where it favours this order. In the model, parallel spins lie 2.2 meV per spin above this order, with the structure held.", "In the model this order is stable against every small turn, so no spiral, canting or other order lies lower.", "The order's stiffness depends on distant couplings, which stand in for all longer ones, so the Monte Carlo's figure is rough.", "The magnons are from linear spin-wave theory without anisotropy, and long waves travel at 1.7 km/s. But the long waves depend too much on distant couplings for that to be given as a value.", "The remaining notes are on the crystal's structure and ground state.", "The crystal's relaxation began in space group P-3 with 15 atoms in the primitive cell, and ended within 0.03 Å of the higher symmetry of space group P-31m.", "Without a U, the gap in r²SCAN of a compound with moments on an open d shell can be several times too narrow."]}, "run_times": {"this_property": ["r²SCAN single point, 6 runs (30 atoms, spin-polarised): from 10 s (48 k-points) to 20 s (40 k-points) on 16 vCPUs (AMD EPYC), summing to 90 s.", "UppASD, classical Heisenberg Monte Carlo temperature scan with the model's ground state and spin waves (2 spins and 14 couplings per cell, supercells of some thousands of spins): 34 s on 16 vCPUs (Intel Xeon).", "Together these used 33 vCPU-minutes."]}}